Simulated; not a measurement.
{"formula": "MgAl2Se2S2", "space_group": "R-3m", "property": "infrared spectrum", "method": {"name": "r²SCAN+rVV10, from the harmonic vibrations at Γ and the Born charges, with the response to a field in r²SCAN", "program": "dft", "known_error": "In our tests of r²SCAN on 200 measured infrared and Raman lines of 41 crystals, half of the frequencies were within 1.6% and nine in ten within 7%, soft ones worst, but no intensity was compared with a measurement."}, "notes": ["By symmetry, the optical modes are 3A1g + 3Eg, seen in Raman spectra alone; and 3A2u + 3Eu, seen in infrared spectra alone.", "Only a few kinds of bond are examined in naming a mode's motion, so it may also stretch others.", "The lines are at their harmonic, transverse frequencies. Stability away from Γ wasn't calculated. Intensities are areas, averaged over directions and for a mole of the formula as it's written. A relative one has the largest as 100, and is null where symmetry forbids the line. Brackets give the direction of the field that is absorbed. Only the main shares of the kinetic energy are given.", "The remaining notes are on the crystal's structure and ground state.", "The gap in r²SCAN+rVV10 is typically 20 to 30% too narrow, by our tests."], "structure": {"cell": {"a": 3.799, "c": 37.658}, "sites": [["Mg", "3a", 0, 0, 0], ["Al", "6c", 0, 0, 0.2403], ["Se", "6c", 0, 0, 0.1218], ["S", "6c", 0, 0, 0.2977]], "relaxed_in": "r²SCAN+rVV10", "starting_structure": "a calculated one, made by putting other elements into a structure from the Materials Project or the Crystallography Open Database and relaxing it with the learned potential PET-OMat"}, "values": {"infrared_active_lines": 6, "strongest_line_cm-1": 299, "its_intensity_km_per_mol": 1541, "total_intensity_km_per_mol": 2741, "highest_polar_longitudinal_frequency_cm-1": 581, "lines": [{"frequency_cm-1": 43, "symmetry": "Eg", "relative_intensity": null, "raman_active": true, "kinetic_energy": "Se 75%, Al 25%"}, {"frequency_cm-1": 68, "symmetry": "Eu (⊥ c)", "relative_intensity": 0, "raman_active": false, "kinetic_energy": "S 47%, Mg 24%, Se 23%"}, {"frequency_cm-1": 103, "symmetry": "A1g", "relative_intensity": null, "raman_active": true, "kinetic_energy": "Se 79%"}, {"frequency_cm-1": 170, "symmetry": "Eg", "relative_intensity": null, "raman_active": true, "kinetic_energy": "S 99%"}, {"frequency_cm-1": 206, "symmetry": "A2u (∥ c)", "relative_intensity": 2, "raman_active": false, "kinetic_energy": "Se 43%, Mg 29%, S 22%"}, {"frequency_cm-1": 274, "symmetry": "Eu (⊥ c)", "relative_intensity": 24, "raman_active": false, "kinetic_energy": "Mg 65%, S 30%", "motion": "stretches Mg–S"}, {"frequency_cm-1": 284, "symmetry": "A1g", "relative_intensity": null, "raman_active": true, "kinetic_energy": "S 52%, Al 28%, Se 20%", "motion": "shifts AlS groups"}, {"frequency_cm-1": 298, "symmetry": "Eg", "relative_intensity": null, "raman_active": true, "kinetic_energy": "Al 75%, Se 24%", "motion": "stretches Al–Se"}, {"frequency_cm-1": 299, "symmetry": "Eu (⊥ c)", "relative_intensity": 100, "raman_active": false, "kinetic_energy": "Al 72%, Se 23%", "motion": "stretches Al–Se"}, {"frequency_cm-1": 346, "symmetry": "A2u (∥ c)", "relative_intensity": 9, "raman_active": false, "kinetic_energy": "Mg 63%, S 23%", "motion": "stretches Mg–S"}, {"frequency_cm-1": 538, "symmetry": "A2u (∥ c)", "relative_intensity": 42, "raman_active": false, "kinetic_energy": "Al 65%, S 34%", "motion": "stretches Al–S"}, {"frequency_cm-1": 584, "symmetry": "A1g", "relative_intensity": null, "raman_active": true, "kinetic_energy": "Al 59%, S 40%", "motion": "stretches Al–S"}]}, "ground_state": {"method": "r²SCAN+rVV10", "program": "dft", "energy_above_hull_meV_per_atom": 2, "magnetic_order": "none"}, "notes_on_the_results": {"notes": ["The Born charges, as means over directions and each element's atoms, are 2.21 for Mg, 2.42 for Al, −1.66 for Se and −1.86 for S. A line's dipole needn't follow from the mean Born charges, since their principal values run from −2.08 to −0.82 for Se."]}, "run_times": {"this_property": ["r²SCAN+rVV10 finite-difference Γ-point phonons with their ground state (7 atoms, 98 k-points): 18 s on 16 vCPUs (AMD EPYC).", "r²SCAN DFPT permittivity and Born charges with their ground state (7 atoms, 98 k-points, further k-points of its own for the field's response): 33 s on 4 vCPUs (AMD EPYC).", "Together these used 7.0 vCPU-minutes."]}}